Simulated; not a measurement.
{"series": "Exchange of Me in GaMe2Z with NH3, in the gas", "what_changes": "the ligand Z, which stays", "about": "These values are gathered from the members' own records, and the series may have further members that aren't given here. A pair of members is compared in the methods that have both. The methods disagree on it if two put it in opposite orders, each by more than any stated margin, and it's otherwise too close to tell if one is within that margin. Signs are counted likewise. A percentage is null where the mean size is within the margin. Agreement between methods doesn't show that they're right.", "quantities": [{"quantity": "the reaction's enthalpy at 298 K, in kJ/mol", "methods_and_checks": ["Single points, in Gaussian bases, on PBE0-D3(BJ) structures, with shared vibrational and spin–orbit terms. CCSD(T) is in a triple-zeta basis, with MP2's correction to quadruple zeta. A member may never have been made. The check that follows covers only the members that are marked as within it. On 30 measured exchange enthalpies (nearly all the mean, per ligand, of replacing all of a centre's halides, methyls or hydrides with HF or water), ωB97M-V is off by a mean of 5 kJ/mol (11%), and passes the marks that were set beforehand."], "members": [{"member": "GaMe3 (Z = Me)", "ωB97M-V": -63.7, "PBE0-D3(BJ)": -61.7, "r²SCAN-D4": -67.5, "ωB97M(2)": -66.9, "CCSD(T)": -67.1}, {"member": "GaMe2Cl (Z = Cl)", "ωB97M-V": -51.0, "PBE0-D3(BJ)": -48.8, "r²SCAN-D4": -54.0, "ωB97M(2)": -54.1, "CCSD(T)": -54.2}, {"member": "GaMe2(OiPr) (Z = OiPr, isopropoxo)", "ωB97M-V": -49.4, "PBE0-D3(BJ)": -47.4, "r²SCAN-D4": -51.9, "ωB97M(2)": -51.9, "CCSD(T)": -52.1}], "agreement": {"margin": 4.0, "all methods": {"on_each_member's_sign": {"agree": 3, "disagree": 0}, "on_each_pair's_order": {"agree": 2, "disagree": 0, "too_close_to_tell": 1}}, "PBE0-D3(BJ) against ωB97M-V": {"on_each_member's_sign": {"agree": 3, "disagree": 0}, "on_each_pair's_order": {"agree": 2, "disagree": 0, "too_close_to_tell": 1}, "mean_difference": 2.07, "mean_absolute_difference_as_percent_of_the_mean_size": 3.8, "mean_absolute_difference_in_changes_between_members_as_percent_of_their_mean_size": 1.4}, "r²SCAN-D4 against ωB97M-V": {"on_each_member's_sign": {"agree": 3, "disagree": 0}, "on_each_pair's_order": {"agree": 2, "disagree": 0, "too_close_to_tell": 1}, "mean_difference": -3.1, "mean_absolute_difference_as_percent_of_the_mean_size": 5.7, "mean_absolute_difference_in_changes_between_members_as_percent_of_their_mean_size": 9.1}, "ωB97M(2) against ωB97M-V": {"on_each_member's_sign": {"agree": 3, "disagree": 0}, "on_each_pair's_order": {"agree": 2, "disagree": 0, "too_close_to_tell": 1}, "mean_difference": -2.93, "mean_absolute_difference_as_percent_of_the_mean_size": 5.4, "mean_absolute_difference_in_changes_between_members_as_percent_of_their_mean_size": 4.9}, "CCSD(T) against ωB97M-V": {"on_each_member's_sign": {"agree": 3, "disagree": 0}, "on_each_pair's_order": {"agree": 2, "disagree": 0, "too_close_to_tell": 1}, "mean_difference": -3.1, "mean_absolute_difference_as_percent_of_the_mean_size": 5.7, "mean_absolute_difference_in_changes_between_members_as_percent_of_their_mean_size": 4.9}}}, {"quantity": "the saddle point's enthalpy over the separate reactants at 298 K, in kJ/mol", "methods_and_checks": ["Single points, in Gaussian bases, on PBE0-D3(BJ) structures, with shared vibrational and spin–orbit terms. CCSD(T) is in a triple-zeta basis, with MP2's correction to quadruple zeta. A member may never have been made. The check that follows covers only the members that are marked as within it. A check on 9 measured activation energies (of β-hydride elimination from alkyls of B, Al and Ga, and of the decay of SiH4, Si2H6 and GeH4) missed its marks, as only 5 gave a saddle in PBE0. With ωB97M-V added for such saddles, 9 of the same cases give one, and ωB97M-V is off by a mean of 10 kJ/mol (6.3%), and most on Si2H6, whose saddle lies under its products. Its changes between like molecules are 83% off, and too few are clear for a verdict. Any complex of the two reactants isn't calculated here. Where a Lewis acid meets a base such as NH3 or H2O, the barrier from their complex can be higher by 100 kJ/mol or more."], "members": [{"member": "GaMe3 (Z = Me)", "ωB97M-V": 71.9, "PBE0-D3(BJ)": 58.9, "r²SCAN-D4": 51.6, "ωB97M(2)": 72.7, "CCSD(T)": 71.9}, {"member": "GaMe2Cl (Z = Cl)", "ωB97M-V": 83.9, "PBE0-D3(BJ)": 70.6, "r²SCAN-D4": 64.1, "ωB97M(2)": 84.8, "CCSD(T)": 84.0}, {"member": "GaMe2(OiPr) (Z = OiPr, isopropoxo)", "ωB97M-V": 89.7, "PBE0-D3(BJ)": 76.7, "r²SCAN-D4": 70.4, "ωB97M(2)": 92.2, "CCSD(T)": 91.0}], "agreement": {"margin": 4.0, "all methods": {"on_each_member's_sign": {"agree": 3, "disagree": 0}, "on_each_pair's_order": {"agree": 3, "disagree": 0}}, "PBE0-D3(BJ) against ωB97M-V": {"on_each_member's_sign": {"agree": 3, "disagree": 0}, "on_each_pair's_order": {"agree": 3, "disagree": 0}, "mean_difference": -13.1, "mean_absolute_difference_as_percent_of_the_mean_size": 16.0, "mean_absolute_difference_in_changes_between_members_as_percent_of_their_mean_size": 1.7}, "r²SCAN-D4 against ωB97M-V": {"on_each_member's_sign": {"agree": 3, "disagree": 0}, "on_each_pair's_order": {"agree": 3, "disagree": 0}, "mean_difference": -19.8, "mean_absolute_difference_as_percent_of_the_mean_size": 24.2, "mean_absolute_difference_in_changes_between_members_as_percent_of_their_mean_size": 5.6}, "ωB97M(2) against ωB97M-V": {"on_each_member's_sign": {"agree": 3, "disagree": 0}, "on_each_pair's_order": {"agree": 3, "disagree": 0}, "mean_difference": 1.4, "mean_absolute_difference_as_percent_of_the_mean_size": 1.7, "mean_absolute_difference_in_changes_between_members_as_percent_of_their_mean_size": 9.6}, "CCSD(T) against ωB97M-V": {"on_each_member's_sign": {"agree": 3, "disagree": 0}, "on_each_pair's_order": {"agree": 3, "disagree": 0}, "mean_difference": 0.467, "mean_absolute_difference_as_percent_of_the_mean_size": 0.6, "mean_absolute_difference_in_changes_between_members_as_percent_of_their_mean_size": 7.3}}}]}